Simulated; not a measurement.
{"formula": "C4H6ClN3O4", "space_group": "P2_1/c", "property": "refractive index and optical absorption", "method": {"name": "r²SCAN+rVV10 by independent particles, moved to HSE06's gap, without excitons, local fields, phonons or spin–orbit coupling", "program": "dft", "known_error": "In our tests on three crystals of molecules or rare-gas atoms the refractive index was 6 to 9% too high, partly because their relaxed cells are denser than the measured ones."}, "notes": ["Local fields, which are strong in a molecule or a molecular ion, would lower the index most along its bonds, and can halve the birefringence, though they hardly changed a carbonate's.", "The onsets rest on HSE06's gap, which is too narrow in such crystals, and leave out excitons, which lower a real edge and so take back much of that error, or reverse it. In our two tests, that gap lay 0.3 and 0.4 eV above the measured edge of absorption.", "Coordinates of k are in the reciprocal axes of the conventional cell.", "The remaining notes are on the crystal's structure and ground state.", "In a crystal of molecules, the gap in r²SCAN+rVV10 was typically 35 to 45% narrower than by G₀W₀ in our tests."], "structure": {"cell": {"a": 5.293, "b": 8.834, "c": 15.558, "beta": 107.55}, "sites": [["C", "4e", 0.0535, 0.1591, 0.1033], ["C", "4e", 0.1212, 0.1708, 0.0254], ["C", "4e", 0.151, 0.7466, 0.889], ["C", "4e", 0.2021, 0.6393, 0.0274], ["H", "4e", 0.0439, 0.2257, 0.4023], ["H", "4e", 0.1518, 0.0809, 0.1561], ["H", "4e", 0.2157, 0.7513, 0.8292], ["H", "4e", 0.2742, 0.1048, 0.0103], ["H", "4e", 0.2797, 0.5354, 0.1503], ["H", "4e", 0.4692, 0.0233, 0.5802], ["O", "4e", 0.1925, 0.2656, 0.8126], ["O", "4e", 0.1872, 0.0168, 0.7554], ["O", "4e", 0.4363, 0.673, 0.7265], ["O", "4e", 0.4654, 0.0764, 0.9018], ["N", "4e", 0.0075, 0.7303, 0.0388], ["N", "4e", 0.2745, 0.6479, 0.9516], ["N", "4e", 0.317, 0.5394, 0.09], ["Cl", "4e", 0.3537, 0.1326, 0.8106]], "relaxed_in": "r²SCAN+rVV10", "starting_structure": "a measured one from the Crystallography Open Database"}, "values": {"refractive_index_at_long_wavelengths": 1.71, "electronic_permittivity": 2.93, "refractive_index_at_589_nm": 1.75, "refractive_index_at_589_nm_by_polarisation": {"at 30° from a": 1.69, "along b": 1.72, "at 12° from c": 1.82}, "birefringence_at_long_wavelengths": 0.121, "birefringence_at_589_nm": 0.131, "abbe_number": 27, "onset_of_direct_absorption_at_1_per_μm_eV": 4.25, "onset_above_band_gap_eV": 0.15, "onset_of_direct_absorption_at_10_per_μm_eV": 4.25, "direct_absorption_at_589_nm_per_μm": 0, "efficiency_of_an_ideal_solar_cell_0.5_μm_thick_by_direct_absorption_percent": 0.0}, "ground_state": {"method": "r²SCAN+rVV10", "program": "dft", "energy_above_hull_meV_per_atom": 604, "magnetic_order": "none"}, "notes_on_the_results": {"notes": ["Every transition is moved up by 0.88 eV, which makes the least direct gap 4.25 eV, as in HSE06. The band gap in HSE06 is 4.11 eV, and without phonons nothing is absorbed between the two.", "The transition across r²SCAN+rVV10's least direct gap, at a point near k = (0.32, 0.44, 0.09), is weak: its Kane energy 2|p|²/m is 0.53 eV, as a mean over polarisations. Several states lie at each end, and the Kane energy is summed over those at one end. The first transition at that point whose mean Kane energy is 1 eV or more lies 1.52 eV higher. But absorption is strong just above that gap, so the transition across the least direct gap doesn't describe the edge.", "Some polarisation reaches 1 per μm at 4.25 eV, and at 4.84 eV all of them do, a spread of 0.58 eV. The first polarisation lies at 20° from a and the last at 32° from c, 84° apart.", "Up to 11 eV, the mean ε₂, smoothed by 0.1 eV, has peaks of 4.7 at 5.9 eV, 1.9 at 7.0 eV and 2.3 at 9.5 eV.", "The remaining notes are on the crystal's structure and ground state.", "Its volume ends 7% smaller than in the measured structure from which it began. The calculation leaves out thermal and zero-point expansion."]}, "run_times": {"this_property": ["HSE06 single point with band energies (72 atoms, 18 k-points, bands at 7 k-points): 73 s on 32 vCPUs (Intel Xeon).", "r²SCAN+rVV10 single point with independent-particle optics (72 atoms, 24 k-points, 306 bands, k·p interpolation between the k-points): 2.2 min on 16 vCPUs (Intel Xeon).", "r²SCAN+rVV10 single point with independent-particle optics (72 atoms, 24 k-points, 1 k-point for the optics, 100 empty bands): 34 s on 16 vCPUs (AMD EPYC).", "Together these used 84 vCPU-minutes."]}}